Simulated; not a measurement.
{"formula": "K2LaP2S7", "space_group": "P2_1/c", "property": "band gap under pressure", "method": {"name": "r²SCAN+rVV10, from cells of slightly less and more volume with the shape and atoms relaxed, at 0 K", "program": "dft", "known_error": "In our tests of r²SCAN on nine mostly stiff crystals without moments, the gap's dE/d ln V was on average 1.0 eV from the measured one and its dE/dP 7 meV per GPa, though a soft crystal's error per GPa can be many times that."}, "notes": ["The remaining notes are on the crystal's structure and ground state.", "The gap in r²SCAN+rVV10 is typically 20 to 30% too narrow, by our tests."], "caution": "The crystal's structure or ground state is in some doubt; see the notes after the results.", "values": {"gap_slope_with_pressure_meV_per_GPa": -49.1, "gap_slope_with_log_volume_eV": 1.08, "least_direct_gap_slope_with_log_volume_eV": 1.09, "hydrostatic_bulk_modulus_GPa": 22.0}, "structure": {"cell": {"a": 8.993, "b": 6.819, "c": 20.875, "beta": 107.3}, "sites": [["K", "4e", 0.1576, 0.0326, 0.3093], ["K", "4e", 0.252, 0.5098, 0.4918], ["La", "4e", 0.3385, 0.0235, 0.6507], ["P", "4e", 0.0429, 0.0103, 0.4557], ["P", "4e", 0.4253, 0.5176, 0.3324], ["S", "4e", 0.0359, 0.2352, 0.5992], ["S", "4e", 0.0634, 0.749, 0.0963], ["S", "4e", 0.2103, 0.0066, 0.7634], ["S", "4e", 0.2745, 0.0319, 0.4945], ["S", "4e", 0.4118, 0.0667, 0.2177], ["S", "4e", 0.4295, 0.75, 0.3935], ["S", "4e", 0.472, 0.2233, 0.8922]], "relaxed_in": "r²SCAN+rVV10", "starting_structure": "a measured one from the Crystallography Open Database"}, "ground_state": {"method": "r²SCAN+rVV10", "program": "dft", "energy_above_hull_meV_per_atom": 0, "band_gap_eV": 2.63, "magnetic_order": "none"}, "notes_on_the_results": {"notes": ["With 2% less and more volume (steps of 0.02 in ln V), and the shape and atoms relaxed, the pressure changes by +0.47 and −0.41 GPa, which is a bulk modulus of 22.0 GPa. Each 1% of volume changes a by 0.43%, b by 0.33% and c by 0.35%, and the angles too.", "The r²SCAN+rVV10 gap changes by −21 meV when squeezed and by +22 meV when stretched, so dE/d ln V is 1.08 eV and dE/dP is −49.1 meV per GPa.", "The gap stays direct, so the least direct gap has nearly the same slope.", "The remaining notes are on the crystal's structure and ground state.", "Learned potentials relaxed some other structures of this formula and put them higher, and DFT didn't calculate them, so one may still be lower."]}, "run_times": {"this_property": ["r²SCAN+rVV10 relaxation in a fixed cell, 9 runs (48 atoms, 40 k-points): from 32 s (5 steps) to 2.1 min (6 steps) on 16 vCPUs, summing to 12 min.", "r²SCAN+rVV10 single point with band energies, 3 runs (48 atoms, 8 k-points, bands at 36 k-points): 17 to 63 s each on 16 vCPUs, summing to 1.9 min.", "Together these used 3.7 vCPU-hours."]}}